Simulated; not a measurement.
{"formula": "KIn2TiCl6", "space_group": "P-1", "property": "relaxed structure and formation energy", "method": {"name": "r²SCAN+U+rVV10 (U = 1.4 eV on Ti)", "program": "dft", "known_error": "On oxides and halides with a U in our tests, it missed measured formation enthalpies by 0.03 eV per atom and volumes by 2% on average. Its competing phases and elements may have used any of our builds. Put on one zero, their energies agreed within 0.13 meV per atom in nine of ten, but about one magnetic run in fifty ended in another state."}, "notes": ["A learned potential took the relaxation's first steps, and DFT finished it. No distortion of lower symmetry was looked for, except any that an order of spins or orbitals brings, so the crystal may be unstable against one.", "The hull is built from a list of measured and predicted phases of these elements, in the same method. Most of those were relaxed by a learned potential and then loosely by DFT, which in a few left the potential's cell as it was.", "The energies of the metals with a U, and of O₂, F₂ and Cl₂, each have a shift that is fitted to measured formation enthalpies.", "A label such as Cl1 counts that element's sites, in the structure's order.", "The formation energy is relative to bcc K, fcc In, Ti's fitted energy and Cl₂'s fitted energy.", "Our list of phases has no other structure of this formula, so none was compared.", "In our tests on five chlorides and bromides, the gap in r²SCAN with a U was up to 1.5 eV too narrow.", "r²SCAN+U+rVV10 can choose the wrong magnetic order, or give one to a crystal that really has none.", "A U can give moments to a compound with one d electron that really has none, as it does the metal SrVO₃, and VO₂, whose ions really pair.", "With a U, an order of the d orbitals can distort a crystal far more than it really does."], "caution": "Some of these results are doubtful; see the notes after them.", "values": {"formation_energy_eV_per_atom": -1.593, "energy_above_hull_meV_per_atom": 14, "band_gap_eV": 1.46, "gap_is_direct": false, "least_direct_gap_eV": 1.69, "density_g_per_cm3": 3.09, "volume_Å3_per_atom": 28.45, "magnetic_order": "ferromagnetic", "kind_of_order_is_decided_in_this_method": false, "net_moment_μB_per_formula_unit": 1.0, "dimensions_of_bonding": 3, "is_polar": false, "nearest_neighbours_Å": {"Ti–Cl": 2.39, "In–Cl": 2.96, "K–Cl": 3.05}, "neighbours": {"K": "6 Cl (2 at 3.05, 2 at 3.06 and 2 at 3.07 Å)", "In": "6 Cl at 2.96 to 3.38 Å [2 more Cl at 4.00 to 4.03 Å]", "Ti": "6 Cl (2 at 2.39 and 4 at 2.46 Å) [TiCl₆ octahedron]", "Cl1": "1 Ti at 2.46 Å, 2 In at 2.96 and 3.26 Å and 1 K at 3.07 Å", "Cl2": "1 Ti at 2.46 Å, 2 In at 3.05 and 3.16 Å and 1 K at 3.05 Å", "Cl3": "1 Ti at 2.39 Å, 1 K at 3.06 Å and 2 In at 3.14 and 3.38 Å"}, "shortest_distances_of_other_pairs_Å": {"In–Ti": 3.76}, "lowest_mixture_of_other_formulas": [{"formula": "In7Cl9", "space_group": "Pa-3", "share_of_atoms": 0.356, "formation_energy_eV_per_atom": -1.074, "structure_is_from": "the Materials Project"}, {"formula": "K3TiCl6", "space_group": "P2_1/c", "share_of_atoms": 0.333, "formation_energy_eV_per_atom": -2.157, "structure_is_from": "the Materials Project"}, {"formula": "TiCl3", "space_group": "P-1", "share_of_atoms": 0.267, "formation_energy_eV_per_atom": -1.898, "structure_is_from": "the Materials Project"}, {"formula": "In", "share_of_atoms": 0.044}], "energy_above_that_mixture_meV_per_atom": 14}, "structure": {"cell": {"a": 6.939, "b": 6.978, "c": 6.992, "alpha": 68.94, "beta": 68.62, "gamma": 69.42}, "sites": [["K", "1a", 0, 0, 0], ["In", "2i", 0.2574, 0.2785, 0.2515], ["Ti", "1h", 0.5, 0.5, 0.5], ["Cl", "2i", 0.1829, 0.674, 0.3641], ["Cl", "2i", 0.3173, 0.6351, 0.8173], ["Cl", "2i", 0.3692, 0.1882, 0.6781]], "relaxed_in": "r²SCAN+U+rVV10 (U = 1.4 eV on Ti)", "before_relaxation": {"source": "a calculated one from the Alexandria database", "space_group": "R3", "cell": {"a": 7.585, "c": 18.748}, "sites": [["K", "3a", 0, 0, 0], ["In", "3a", 0, 0, 0.2147], ["In", "3a", 0, 0, 0.7186], ["Ti", "3a", 0, 0, 0.5065], ["Cl", "9b", 0.0413, 0.7657, 0.5866], ["Cl", "9b", 0.0994, 0.3734, 0.1024]]}}, "notes_on_the_results": {"notes": ["Another state ties with parallel spins, which are shown by convention.", "The lowest orders that were compared lie within 1 meV per magnetic atom of each other, so in this method the crystal would order only below about 10 K, if at all, unless other pairs of spins couple more strongly.", "The crystal's relaxation moved far from the starting structure.", "The crystal's relaxation began in space group R3 with 10 atoms in the primitive cell, and didn't keep that symmetry.", "Through its 6 Cl, In shares a face with 1 Ti, edges with 3 In, and corners with 3 Ti. Through its 6 Cl, Ti shares faces with 2 In, and corners with 6 In. That count leaves out K.", "The magnetic order is undecided, since the lowest states are too close to rank with confidence.", "The gap depends on the order: in r²SCAN+U+rVV10 and on the same k-points, another state, with opposed spins and no net moment, has a gap that is 0.29 eV wider.", "Occupations of the d shells' natural orbitals, out of 1 for each spin, with U = 1.4 eV on Ti: Ti, majority 0.99, 0.28, 0.21, 0.11 × 2 and minority 0.24, 0.21, 0.09 × 2, 0.06.", "The electrons with a U may settle in several states, and this is the lowest that a search found in this cell. The orbitals with a U have less symmetry than the starting structure, and the atoms were free to follow.", "The band gap is indirect, from the zone-boundary point k = (0.5, 0.5, 0.5) to Γ. Both edges of the gap belong to the majority spin. The least direct gap within one spin lies at the zone-boundary point k = (0.5, 0.5, 0.5). Here k is in the reciprocal axes of the conventional cell."]}, "run_times": {"relaxation_and_ground_state": ["The learned potential PET-MAD, first guess at the structure, which DFT may not use (10 atoms): 9 s on 4 vCPUs (AMD EPYC).", "r²SCAN+U+rVV10 single point (10 atoms, 3×3×3 k-mesh, spin-polarised): 41 s on 4 vCPUs (Intel Xeon).", "r²SCAN+U+rVV10 search for the lowest filling of the orbitals, 3 runs (10 atoms, spin-polarised, light settings): from 1.9 min (12 k-points) to 5.6 min (2×2×2 k-mesh) on 4 vCPUs (Intel Xeon), summing to 9.7 min.", "r²SCAN+U+rVV10 single point, 9 runs (10 atoms): from 8 s (3×3×3 k-mesh, light settings) to 40 s (4×4×4 k-mesh, spin-polarised, light settings) on 4 vCPUs, summing to 3.9 min.", "r²SCAN+U+rVV10 single point, 16 runs (spin-polarised): from 8 s (10 atoms, 36 k-points) to 25 s (10 atoms, 36 k-points, light settings) on 16 vCPUs, summing to 4.8 min.", "r²SCAN+U+rVV10 relaxation, 6 runs (spin-polarised): from 34 s (10 atoms, 36 k-points, 3 steps) to 2.4 min (10 atoms, 36 k-points, 16 steps) on 16 vCPUs (Intel Xeon), summing to 8.0 min.", "r²SCAN+U+rVV10 single point with band energies, 3 runs (10 atoms, 144 k-points, spin-polarised): from 27 s (bands at 38 k-points) to 71 s (bands at 15 k-points) on 16 vCPUs (Intel Xeon), summing to 2.2 min.", "Together these used 5.0 vCPU-hours."]}}